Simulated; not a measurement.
{"material": "P6/mmm YSi₂(10-11) on Im-3m W(110)", "family": "joints between two conductors", "design": {"substrate": "W", "film": "YSi2 P6/mmm", "fit": 1}, "method": "One abrupt interface between two stoichiometric slabs in vacuum, at 0 K, with the film strained to the substrate. Indices are on the axes of each space group's standard setting. Each crystal was relaxed beforehand in r²SCAN+rVV10 in VASP. The learned potential PET-MAD ranked its faces and endings, and with D3 chose the arrangement, and but for magnetic metals and some other magnets set the film's thinning and inner displacements and each slab's far face, which DFT holds as they are. r²SCAN+rVV10 in our DFT code (PAW, 480 eV, dipole correction) relaxed up to 6 Å on each side of the interface, and the same atoms of each slab alone, for up to three pairs of endings. The values are those of the pair with the highest work of separation less the cost of its two cuts, which is the potential's less what the bare slabs gain in DFT.", "check_against_measurements": {"summary": "The works were compared with published values for 30 pairs. The 6 pairs of solid elements, whose values rest on estimated surface energies, were 0.27 J/m² off (root mean square), but the 24 of a metal on a carbide, nitride or boride, mostly measured as liquid drops and then raised by 28% (the median by which the solid metals' calculated surface energies exceed their liquids' measured surface tensions), were 1.3 J/m² too high on average, and their differences hardly beat predicting none (1.15 against 1.26 J/m²). The work functions of 41 faces, nearly all of elements, were 0.31 eV off, and 0.11 eV too low on average. Works between other compounds, and the distance, are unchecked. About a fifth of the library was added after this comparison: most of its magnets, ordered alloys and semimetals, every crystal of over 24 atoms, and those with Pr, Nd or a noble gas.", "properties": {"work of separation": {"bar": "missed, with an error in a change of 1.18 J/m², against a bar of 0.45 and 1.44 for predicting no change", "least_change_taken_as_resolved": "1.45 J/m²"}, "contact potential": {"bar": "missed, with an error in a change of 0.41 eV, against a bar of 0.30 and 0.82 for predicting no change", "least_change_taken_as_resolved": "0.45 eV"}}}, "warnings": ["Nothing tests how far the two crystals would react in time, or whether this interface could be grown. Other faces, endings or oxygen contents can give very different values."], "substrate": {"formula": "W", "space_group": "Im-3m", "lattice_lengths_A": [3.159, 3.159, 3.159], "face": "(110)", "cells_in_the_ending": 1, "outer_planes_before_relaxing": "W, W at 2.2 Å", "bare_work_function_eV": 4.98}, "film": {"formula": "YSi2", "space_group": "P6/mmm", "lattice_lengths_A": [4.067, 4.067, 3.975], "face": "(10-11)", "cells_in_the_ending": 1, "outer_planes_before_relaxing": "Si, Y at 0.4 Å, Si at 0.9 Å, Si at 2.6 Å", "on_the_relaxed_bare_face": "each element's outermost atom lies at a depth of 0.0 Å for Si and 0.8 Å for Y", "note": "The lattice lengths are the unstrained crystal's, and the bare levels the strained film's.", "bare_work_function_eV": 4.2}, "fit": "2 cells of YSi₂(10-11) on 6 of W(110), with [11-2-3] along [1-1-1], in 42.3 Å² and 66 atoms; the film is strained by +1.9% and −3.8% in the plane and +0.7% along its normal", "values": {"work_of_separation_J_per_m2": 3.77, "shortest_distance_across_A": 2.47, "contact_potential_eV": -0.78}, "standard_errors": {}, "definitions": {"work_of_separation_J_per_m2": "The energy to part the interface into two relaxed slabs, with the film still strained.", "shortest_distance_across_A": "The shortest distance between an atom of the substrate and one of the film.", "contact_potential_eV": "The film's work function less the substrate's, on the bare faces that join."}, "search": ["the learned potential PET-MAD, with D3's dispersion, relaxed 32 placings, and has a work of separation of 3.99 J/m² for this one", "YSi₂ ends, before relaxing and in one cell of its face, in Si, Y at 0.4 Å, Si at 0.9 Å, Si at 2.6 Å"], "other_endings": [], "bonding": "shortest distance across 2.47 Å (Si–W, the film's atom first); contacts within 1.17 times their covalent radii and 0.7 Å of both atoms' shortest: Si–W 26.0 per nm² at 2.47–3.14 Å, Y–W 9.4 per nm² at 2.95–3.28 Å", "structure": {"cell_A": [[5.471, 0.0, 0.0], [-2.736, 7.738, 0.0], [0.0, 0.0, 38.4]], "symbols": "W W W W W W W W W W W W W W W W W W W W W W W W W W W W W W W W W W W W Si Y Si Si Y Si Si Y Si Si Y Si Si Y Si Si Y Si Si Y Si Si Y Si Si Y Si Si Y Si", "substrate_atoms": 36, "positions_from_the_learned_potential_A": [[0.91, 1.29, 6.84], [0.0, 0.0, 8.99], [0.91, 1.29, 11.22], [5.47, 0.01, 13.45], [0.92, 1.3, 15.7], [2.66, 7.69, 17.86], [0.0, 3.87, 6.84], [-0.91, 2.58, 8.99], [0.0, 3.87, 11.22], [4.56, 2.58, 13.46], [0.02, 3.86, 15.68], [-0.87, 2.57, 17.86], [-0.91, 6.45, 6.84], [-1.82, 5.16, 8.99], [-0.91, 6.45, 11.22], [3.65, 5.16, 13.45], [-0.91, 6.45, 15.64], [-1.79, 5.16, 17.85], [3.65, 1.29, 6.84], [2.74, 0.0, 8.99], [3.65, 1.29, 11.22], [2.73, 0.0, 13.45], [3.63, 1.31, 15.68], [2.66, 0.0, 17.87], [2.74, 3.87, 6.84], [1.82, 2.58, 8.99], [2.74, 3.87, 11.22], [1.83, 2.58, 13.46], [2.73, 3.86, 15.71], [1.84, 2.58, 18.11], [1.82, 6.45, 6.84], [0.91, 5.16, 8.99], [1.82, 6.45, 11.22], [0.91, 5.15, 13.45], [1.82, 6.45, 15.67], [0.9, 5.16, 17.91], [3.7, 3.22, 31.56], [1.03, 4.33, 30.83], [-1.69, 5.45, 30.68], [0.95, 2.12, 28.75], [3.72, 3.26, 28.33], [0.98, 4.34, 27.9], [2.4, 4.99, 26.15], [1.03, 2.22, 25.71], [3.78, 3.32, 25.27], [-0.32, 4.08, 23.53], [2.44, 5.04, 23.08], [1.0, 2.3, 22.75], [2.3, 2.82, 20.91], [0.95, 0.16, 20.6], [2.47, 5.04, 20.0], [2.34, 7.09, 31.56], [2.4, 0.46, 30.83], [-0.32, 1.58, 30.68], [-0.42, 5.99, 28.75], [2.35, 7.13, 28.33], [2.35, 0.47, 27.9], [3.76, 1.12, 26.15], [-0.33, 6.09, 25.71], [2.41, 7.19, 25.27], [-1.67, 7.74, 23.49], [3.76, 1.2, 23.08], [-0.12, 6.26, 22.4], [0.86, 6.71, 20.04], [-0.39, 3.91, 20.57], [3.79, 1.31, 19.83]], "relaxed_positions_A": [[0.91, 1.29, 6.84], [0.0, 0.0, 8.99], [0.91, 1.29, 11.22], [5.47, 0.01, 13.45], [0.92, 1.3, 15.7], [2.69, 7.72, 17.86], [0.0, 3.87, 6.84], [-0.91, 2.58, 8.99], [0.0, 3.87, 11.22], [4.56, 2.58, 13.45], [0.02, 3.87, 15.68], [-0.87, 2.58, 17.85], [-0.91, 6.45, 6.84], [-1.82, 5.16, 8.99], [-0.91, 6.45, 11.22], [3.64, 5.16, 13.45], [-0.91, 6.46, 15.66], [-1.78, 5.18, 17.87], [3.65, 1.29, 6.84], [2.74, 0.0, 8.99], [3.65, 1.29, 11.22], [2.74, 0.0, 13.45], [3.64, 1.31, 15.68], [2.68, -0.0, 17.88], [2.74, 3.87, 6.84], [1.82, 2.58, 8.99], [2.74, 3.87, 11.22], [1.83, 2.58, 13.45], [2.74, 3.86, 15.71], [1.85, 2.58, 18.1], [1.82, 6.45, 6.84], [0.91, 5.16, 8.99], [1.82, 6.45, 11.22], [0.92, 5.16, 13.45], [1.82, 6.46, 15.68], [0.9, 5.16, 17.9], [3.73, 3.05, 31.59], [1.06, 4.15, 30.86], [-1.67, 5.27, 30.71], [0.97, 1.95, 28.78], [3.74, 3.08, 28.36], [1.01, 4.16, 27.93], [2.42, 4.81, 26.18], [1.06, 2.04, 25.74], [3.8, 3.14, 25.3], [-0.35, 3.98, 23.55], [2.41, 4.96, 23.15], [1.01, 2.24, 22.75], [2.27, 2.79, 20.9], [0.95, 0.11, 20.63], [2.44, 5.01, 19.99], [2.36, 6.91, 31.59], [2.42, 0.28, 30.86], [-0.3, 1.4, 30.71], [-0.4, 5.82, 28.78], [2.37, 6.95, 28.36], [2.38, 0.29, 27.93], [3.79, 0.94, 26.18], [-0.31, 5.91, 25.74], [2.43, 7.01, 25.3], [-1.7, 7.67, 23.52], [3.76, 1.15, 23.1], [-0.13, 6.2, 22.41], [0.82, 6.68, 20.07], [-0.41, 3.88, 20.62], [3.81, 1.31, 19.81]], "largest_force_eV_per_A": 0.057}, "run_times": ["structure search with the learned potential PET-MAD and D3 (66 atoms): 101 s on 16 vCPUs (AMD EPYC).", "r²SCAN+rVV10 relaxation of a slab in our DFT code, 3 runs (30 to 66 atoms): 34 to 75 s each on 16 vCPUs (AMD EPYC).", "r²SCAN+rVV10 single point of a slab in our DFT code, 3 runs (30 to 66 atoms): 20 to 69 s each on 16 vCPUs (AMD EPYC)."]}